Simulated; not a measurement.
{"formula": "GdB4", "space_group": "P4/mbm", "property": "altermagnetism and spin splitting", "method": {"name": "r²SCAN", "program": "dft", "known_error": "Its classing of a given order agreed with a second analysis for all 137 antiferromagnets in our tests, so it is as sure as the calculated order and structure."}, "notes": ["The remaining notes are on the crystal's structure and ground state.", "r²SCAN can choose the wrong magnetic order in a metal."], "structure": {"cell": {"a": 7.136, "c": 4.044}, "sites": [["Gd", "4g", 0.1829, 0.6829, 0], ["B", "4e", 0, 0, 0.2035], ["B", "4h", 0.4125, 0.9125, 0.5], ["B", "8j", 0.0385, 0.1753, 0.5]], "relaxed_in": "r²SCAN", "starting_structure": "a calculated one from the Materials Project"}, "values": {"is_altermagnet": false, "largest_spin_moment_within_a_sphere_μB": 6.99, "best_other_order_less_best_altermagnet_meV_per_magnetic_atom": -11}, "measured": ["Measured: ordered moment 7.14 μB (single crystal, for Gd, low temperature, 11B-enriched, spherical neutron polarimetry).", "Measured: ordered moment 7.14 μB (for Gd, give or take 0.17, at 2.2 K, by spherical neutron polarimetry, on a single crystal)."], "ground_state": {"method": "r²SCAN", "program": "dft", "energy_above_hull_meV_per_atom": 0, "magnetic_order": "antiferromagnetic"}, "notes_on_the_results": {"notes": ["In the calculated order, spins are opposed in 3/5 of the Gd–Gd pairs at 3.69 Å and in none at 4.04 Å. The real crystal's pattern can be another.", "It isn't an altermagnet, since an inversion takes one spin's atoms to the other's, which makes the two spins' bands the same at every k-point. Of the orders that were searched, the best altermagnet lies 11 meV per Gd higher. That compares the best order of each sort on the structure and k-points of the search's rougher runs, and so leaves out what each gains by relaxing."]}}